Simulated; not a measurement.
{"formula": "Ba3Sr2Ir", "space_group": "C2/c", "property": "plasma frequency and Fermi velocity", "method": {"name": "r²SCAN+rVV10", "program": "The DFT code and BoltzTraP2 26.3.1", "known_error": "In our tests on 28 metals, its plasma frequencies missed the measured ones by 13% in the median and were mostly too high, most of all in the magnets Fe and FeSn, at 1.7 and 2.6 times the measured."}, "notes": ["BoltzTraP2 interpolated the bands from 753 irreducible k-points. The sums over the Fermi surface are at 300 K, without spin–orbit coupling. The plasma frequency is Drude's, unscreened. All electrons are taken to have one mean free path λ, which isn't calculated. Correlations that make electrons heavier are left out.", "These are the figures of the magnetic order that is given, and can change much with that order.", "The remaining notes are on the crystal's structure and ground state.", "r²SCAN+rVV10 can give a metal moments that are too large, or that the real one lacks, and can choose the wrong order."], "caution": "The crystal's structure or ground state is in some doubt; see the notes after the results.", "structure": {"cell": {"a": 13.427, "b": 9.387, "c": 9.961, "beta": 107.95}, "sites": [["Ba", "4e", 0, 0.0974, 0.25], ["Ba", "8f", 0.0246, 0.3212, 0.95], ["Sr", "8f", 0.2323, 0.4269, 0.3443], ["Ir", "4e", 0, 0.4165, 0.25]], "relaxed_in": "r²SCAN+rVV10", "starting_structure": "a calculated one from the Alexandria database"}, "values": {"plasma_frequency_eV": 1.57, "rms_fermi_velocity_1e5_m_per_s": 2.29, "resistivity_times_mean_free_path_1e-16_ohm_m2": 48.9, "lowest_plasma_frequency_eV": 1.44, "highest_plasma_frequency_eV": 1.73, "resistivity_times_mean_free_path_along_best_axis_1e-16_ohm_m2": 41.1, "resistivity_times_mean_free_path_along_worst_axis_1e-16_ohm_m2": 56.6, "spin_polarisation_of_current_percent": -10}, "ground_state": {"method": "r²SCAN+rVV10", "program": "dft", "energy_above_hull_meV_per_atom": 60, "magnetic_order": "ferromagnetic", "kind_of_order_is_decided_in_this_method": false}, "notes_on_the_results": {"notes": ["The plasma frequency is 1.73 eV at 5° from the normal to the bc plane, 1.54 at 5° from c and 1.44 along b, with a root mean square of 1.57.", "The resistivity times λ is 41.1 × 10⁻¹⁶ Ω m² at 5° from the normal to the bc plane, 51.8 at 5° from c and 56.6 along b, with a harmonic mean of 48.9.", "The mean plasma frequency is 1.06 eV for the majority spin and 1.16 eV for the minority spin, which add in squares. In these sums the two spins have 0.39 and 0.51 states per eV and atom, with root-mean-square velocities of 2.33 and 2.26 × 10⁵ m/s. With one relaxation time, the current's spin polarisation is 10%, in favour of the minority spin.", "The remaining notes are on the crystal's structure and ground state.", "The magnetic order is undecided, since no order with opposed spins was tried."]}, "run_times": {"this_property": ["r²SCAN+rVV10 single point with band energies, 7 runs (12 atoms, 180 k-points, spin-polarised): from 1.9 min (bands at 114 k-points) to 3.1 min (bands at 753 k-points) on 16 vCPUs, summing to 17 min.", "BoltzTraP2, band interpolation and Boltzmann transport, 4 runs (12 atoms, 15 bands): from 3 s (46 irreducible k-points) to 6 s (753 irreducible k-points) on 4 vCPUs (AMD EPYC), summing to 17 s.", "Together these used 4.6 vCPU-hours."]}}